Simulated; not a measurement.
{"formula": "Mn3NiRh2As3", "space_group": "Amm2", "property": "Bader charges", "method": {"name": "r²SCAN, with Bader's analysis of the density", "program": "our DFT code", "known_error": "In our tests on over 100 crystals, our DFT code's and VASP's mean charges of an element differed by 0.01 e in the median, and by about 0.3 e at most, in perchlorates, where our DFT code's match a calculation with all the electrons."}, "notes": ["Sites are numbered by element in the order of the structure's list, and are given only where an element's atoms differ by 0.05 e or more.", "A Bader charge is not an oxidation state: in a salt it's usually smaller, and in an alloy it also counts how the atoms share the space.", "Our own script averages the atoms' charges, and gives any maximum of the density on a bond between two like atoms of a non-metal or metalloid to those atoms.", "Electrons between the atoms, as in an electride, count as an atom's unless the density has a maximum there.", "The remaining notes are on the crystal's structure and ground state.", "r²SCAN can give a metal moments that are too large, or that the real one lacks, and can choose the wrong order.", "r²SCAN's large moments on Mn made several metals' volumes over 5% too large in our tests."], "values": {"mean_charges_e": {"Mn": 0.95, "Ni": -0.04, "Rh": -0.46, "As": -0.63}, "charges_of_unlike_sites_e": {"As1": -0.38, "As2": -0.76}, "mean_basin_volumes_Å3": {"Mn": 11.2, "Ni": 12.0, "Rh": 16.8, "As": 17.3}}, "structure": {"cell": {"a": 3.717, "b": 11.173, "c": 6.316}, "sites": [["Mn", "2a", 0, 0, 0], ["Mn", "4d", 0, 0.2058, 0.3797], ["Ni", "2b", 0.5, 0, 0.3323], ["Rh", "4e", 0.5, 0.1264, 0.7079], ["As", "2a", 0, 0, 0.572], ["As", "4e", 0.5, 0.1627, 0.092]], "relaxed_in": "r²SCAN", "starting_structure": "a calculated one, made by putting other elements into a structure from the Materials Project or the Crystallography Open Database and relaxing it with the learned potential PET-OMat"}, "ground_state": {"method": "r²SCAN", "program": "our DFT code", "energy_above_hull_meV_per_atom": 11, "magnetic_order": "antiferromagnetic"}, "run_times": {"this_property": ["Our DFT code, r²SCAN single point with Bader charges (18 atoms, 384 k-points, spin-polarised): 72 s on 16 vCPUs (AMD EPYC)."]}}